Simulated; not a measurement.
{"formula": "CaPd5Si", "space_group": "P4/mmm", "property": "orbital make-up of the electronic states", "method": {"name": "r²SCAN, with Löwdin's projections of the states", "program": "our DFT code", "known_error": "In our tests on 61 crystals, our DFT code and VASP agreed within 0.05 eV on a centre and 1 point on a share nine times in ten, but another choice of orbitals often changes a share by 10 to 60% of itself, and typically moves a centre by 0.1 eV, or by 0.3 for an early metal's d and 0.7 for a metal's p."}, "notes": ["Our DFT code projects the states on free atoms' orbitals, made orthogonal by Löwdin's method, and our own script averages over energy, so counts and shares are approximate.", "A shell's centre is the mean energy of the middle 80% of its filled states, over all its element's atoms, and its marks are the means around their 10% and 90% points. Its count includes its share of the bonds, so a formally empty shell has one too.", "Energies are from the Fermi level, and states are counted down to −12 eV, or −17 for Si 3p. A shell may have gaps between its marks, so its centre is a mean and needn't be a level. Weight in a distant band can pull a mark far out, and the centre too.", "Densities of states are of both spins, and are converged to about 5%, except beside narrow peaks and in dips. Those at the Fermi level are averaged over about 0.1 eV, so beside a steep edge they take in its tail.", "The empty d shell of Ca is projected on for the shares, and not for the counts.", "The d shell of Ca is wide enough to take in part of the neighbours' states, so its weight at the Fermi level can be too high."], "caution": "Some of these results are doubtful; see the notes after them.", "structure": {"cell": {"a": 4.001, "c": 7.124}, "sites": [["Ca", "1a", 0, 0, 0], ["Pd", "1c", 0.5, 0.5, 0], ["Pd", "4i", 0, 0.5, 0.304], ["Si", "1d", 0.5, 0.5, 0.5]], "relaxed_in": "r²SCAN", "starting_structure": "a calculated one from the Alexandria database"}, "values": {"filled_shells": {"Pd 4d": {"electrons_per_atom": 9.4, "centre_eV": -2.64, "lower_mark_eV": -4.4, "upper_mark_eV": -1.1}, "Si 3p": {"electrons_per_atom": 2.7, "centre_eV": -4.03, "lower_mark_eV": -5.5, "upper_mark_eV": -0.7}}, "states_at_the_fermi_level_per_eV_per_atom": 0.23, "mean_states_per_eV_per_atom_in_ranges_from_the_fermi_level": {"−1.5 to 0 eV": 0.99, "−0.3 to 0 eV": 0.26, "0 to 0.3 eV": 0.25, "0 to 1.5 eV": 0.22}, "shares_at_the_fermi_level_percent": {"Pd 4d": 30, "Si 3p": 15, "Ca 3d": 14, "the rest": 41}, "states_at_the_fermi_level_per_eV_per_atom_of_its_element": {"Ca 3d": 0.22, "Pd 4d": 0.094, "Si 3p": 0.24}}, "ground_state": {"method": "r²SCAN", "program": "our DFT code", "energy_above_hull_meV_per_atom": 47, "magnetic_order": "none"}, "notes_on_the_results": {"notes": ["Within 1.5 eV of the Fermi level the density of states, per eV and atom and averaged over about 0.1 eV, is highest (2.13) at −1.40 eV. It stays above half of that from −2.98 to −1.12 eV, which reaches beyond those 1.5 eV. Within 1.5 eV of the Fermi level it is lowest (0.16) at +0.65 eV.", "The rest of the states lies in shells that aren't named, such as most elements' outer s, or in no orbital, as between the atoms. At the Fermi level it is so large that the named shells are a poor description. Most metals' empty p shells aren't projected on, so their neighbours' counts and shares take in part of that weight."]}, "run_times": {"this_property": ["Our DFT code, r²SCAN single point with density of states, 2 runs (7 atoms, 405 k-points, 2,304-point k-mesh for the density of states): 31 to 32 s each on 4 vCPUs (AMD EPYC).", "Of these, the runs added for the analysis of the shells (methods run: r²SCAN) used 2.1 vCPU-minutes.", "Of these, the runs added for the analysis of the Fermi level (methods run: r²SCAN) used 2.1 vCPU-minutes.", "A calculation may also rest on runs that weren't added for it."]}}